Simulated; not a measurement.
{"formula": "ZrMnGa", "space_group": "Imma", "property": "orbital make-up of the electronic states", "method": {"name": "r²SCAN, with Löwdin's projections of the states", "program": "our DFT code", "known_error": "In our tests on 61 crystals, our DFT code and VASP agreed within 0.05 eV on a centre and 1 point on a share nine times in ten, but another choice of orbitals often changes a share by 10 to 60% of itself, and typically moves a centre by 0.1 eV, or by 0.3 for an early metal's d and 0.7 for a metal's p."}, "notes": ["Our DFT code projects the states on free atoms' orbitals, made orthogonal by Löwdin's method, and our own script averages over energy, so counts and shares are approximate.", "A shell's centre is the mean energy of the middle 80% of its filled states, over all its element's atoms, and its marks are the means around their 10% and 90% points. Its count includes its share of the bonds, so a formally empty shell has one too.", "Energies are from the Fermi level, and states are counted down to −12 eV, or −17 for Zr 4d, Ga 4s and Ga 4p. A shell may have gaps between its marks, so its centre is a mean and needn't be a level. Weight in a distant band can pull a mark far out, and the centre too.", "Densities of states are of both spins, and are converged to about 5%, except beside narrow peaks and in dips. Those at the Fermi level are averaged over about 0.1 eV, so beside a steep edge they take in its tail.", "The rest of the states lies in shells that aren't named, such as most elements' outer s, or in no orbital, as between the atoms. Most metals' empty p shells aren't projected on, so their neighbours' counts and shares take in part of that weight.", "The remaining notes are on the crystal's structure and ground state.", "r²SCAN can give a metal moments that are too large, or that the real one lacks, and can choose the wrong order.", "r²SCAN's large moments on Mn made several metals' volumes over 5% too large in our tests."], "caution": "The crystal's structure or ground state is in some doubt; see the notes after the results.", "structure": {"cell": {"a": 5.3, "b": 5.292, "c": 7.293}, "sites": [["Zr", "4e", 0, 0.25, 0.6231], ["Mn", "4c", 0.25, 0.25, 0.25], ["Ga", "4a", 0, 0, 0]], "relaxed_in": "r²SCAN", "starting_structure": "a calculated one from the Alexandria database"}, "values": {"filled_shells": {"Zr 4d": {"electrons_per_atom": 3.1, "centre_eV": -1.85, "lower_mark_eV": -4.8, "upper_mark_eV": -0.4}, "Mn 3d": {"electrons_per_atom": 5.6, "centre_eV": -2.77, "lower_mark_eV": -4.1, "upper_mark_eV": -0.9}, "Ga 4s": {"electrons_per_atom": 1.1, "centre_eV": -7.17, "lower_mark_eV": -9.2, "upper_mark_eV": -3.0}, "Ga 4p": {"electrons_per_atom": 2.6, "centre_eV": -3.14, "lower_mark_eV": -6.7, "upper_mark_eV": -1.0}}, "states_at_the_fermi_level_per_eV_per_atom": 0.66, "mean_states_per_eV_per_atom_in_ranges_from_the_fermi_level": {"−1.5 to 0 eV": 0.72, "−0.3 to 0 eV": 0.63, "0 to 0.3 eV": 0.69, "0 to 1.5 eV": 0.74}, "shares_at_the_fermi_level_percent": {"Mn 3d": 41, "Zr 4d": 38, "Ga 4p": 10, "Ga 4s": 2, "the rest": 10}, "states_at_the_fermi_level_per_eV_per_atom_of_its_element": {"Zr 4d": 0.75, "Mn 3d": 0.81, "Ga 4s": 0.032, "Ga 4p": 0.2}}, "ground_state": {"method": "r²SCAN", "program": "our DFT code", "energy_above_hull_meV_per_atom": 38, "magnetic_order": "ferrimagnetic", "kind_of_order_is_decided_in_this_method": false}, "notes_on_the_results": {"notes": ["Within 1.5 eV of the Fermi level the density of states, per eV and atom and averaged over about 0.1 eV, is highest (1.02) at −1.15 eV. Within 1.5 eV of the Fermi level it is lowest (0.44) at −0.70 eV.", "The remaining notes are on the crystal's structure and ground state.", "The magnetic order is undecided, since the lowest states are too close to rank with confidence."]}, "run_times": {"this_property": ["Our DFT code, r²SCAN single point with density of states (6 atoms, 10×10×10 k-mesh, 18×18×18 k-mesh for the density of states, spin-polarised): 61 s on 16 vCPUs (AMD EPYC)."]}}